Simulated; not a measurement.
{"formula": "Mn3Ni12In", "space_group": "P4/mmm", "property": "electric field gradients and quadrupole couplings", "method": {"name": "r²SCAN", "program": "our DFT code", "known_error": "In our tests on 74 crystals, none a known magnet or with a U, 83 quadrupole couplings lay typically 10% from the measured ones, but small ones can be far off, and in four salts with nearly degenerate d orbitals Fe's Mössbauer splittings were mostly 1.6 to 3 times too large."}, "notes": ["The gradients are for atoms at rest. Vzz is the tensor's principal value of largest size. A coupling is the size of eQVzz/h, for the isotope's tabulated quadrupole moment Q (Stone, IAEA, INDC(NDS)-0833, 2021). A site's number counts its element's sites in the structure's order.", "Spin–orbit coupling is left out, which can move the gradients at and beside In. In our tests it moved some heavy elements' by next to nothing, and Bi's in Bi₂Se₃ by over half.", "The gradient at Ni1, Ni3, Ni4 and Ni5 is less sure than the known error says. In our repeats of gradients over 0.3 × 10²¹ V/m² that passed our other checks, our DFT code's and VASP's sizes differed by over a quarter at 17 of 48 sites of Ni and 12 of 44 of Ir, against 4% of all others.", "The gradients are those of the magnetic state, whose order, uneven filling of the orbitals or slight distortion can give a site a gradient or an asymmetry that the structure's symmetry forbids. Where it makes a site's atoms differ, the largest is given. An NQR line leaves out the hyperfine field of that order, which would split it.", "The remaining notes are on the crystal's structure and ground state.", "r²SCAN can give a metal moments that are too large, or that the real one lacks, and can choose the wrong order."], "caution": "Some of these results are doubtful; see the notes after them.", "structure": {"cell": {"a": 3.593, "c": 14.309}, "sites": [["Mn", "1a", 0, 0, 0], ["Mn", "2g", 0, 0, 0.2443], ["Ni", "1c", 0.5, 0.5, 0], ["Ni", "1d", 0.5, 0.5, 0.5], ["Ni", "2h", 0.5, 0.5, 0.2451], ["Ni", "4i", 0, 0.5, 0.1221], ["Ni", "4i", 0, 0.5, 0.3658], ["In", "1b", 0, 0, 0.5]], "relaxed_in": "r²SCAN", "starting_structure": "a guess, made by putting other elements into a known structure and scaling its cell"}, "values": {"sites": {"Mn1": {"Vzz_1e21_V_per_m2": null}, "Mn2": {"Vzz_1e21_V_per_m2": null}, "Ni1": {"Vzz_1e21_V_per_m2": 1.15, "asymmetry": 0.0, "isotope": "61Ni", "quadrupole_coupling_size_MHz": 4.5, "highest_NQR_line_MHz": 2.25}, "Ni2": {"Vzz_1e21_V_per_m2": null}, "Ni3": {"Vzz_1e21_V_per_m2": 0.87, "asymmetry": 0.0, "isotope": "61Ni", "quadrupole_coupling_size_MHz": 3.4, "highest_NQR_line_MHz": 1.7}, "Ni4": {"Vzz_1e21_V_per_m2": 1.12, "asymmetry": 0.69, "isotope": "61Ni", "quadrupole_coupling_size_MHz": 4.37, "highest_NQR_line_MHz": 2.35}, "Ni5": {"Vzz_1e21_V_per_m2": -0.48, "asymmetry": 0.08, "isotope": "61Ni", "quadrupole_coupling_size_MHz": 1.86, "highest_NQR_line_MHz": 0.933}, "In": {"Vzz_1e21_V_per_m2": 1.1, "asymmetry": 0.0, "Vzz_axis": "along c", "isotope": "115In", "quadrupole_coupling_size_MHz": 20.5, "highest_NQR_line_MHz": 3.41}}}, "ground_state": {"method": "r²SCAN", "program": "our DFT code", "energy_above_hull_meV_per_atom": 24, "magnetic_order": "ferromagnetic", "kind_of_order_is_decided_in_this_method": false}, "notes_on_the_results": {"notes": ["In 10²¹ V/m², Vzz comes out as under 0.005 in size at Mn1, −0.16 (asymmetry 0.00) at Mn2 and −0.35 (asymmetry 0.00) at Ni2. That isn't given as a value, since it changes much with the k-points.", "By Löwdin's projections, In's p orbital along the axis of Vzz holds 0.94 electrons, and the two across it 0.87 each on average. These counts move charge from anions to cations, so they compare only between sites with like neighbours, and to about 0.03 electron. In our tests an imbalance of under 0.2 electron followed the gradient poorly.", "At Ni1, Ni3, Ni4 and Ni5, a coarser mesh of k-points may change the gradient by up to a quarter, or by 0.04 × 10²¹ V/m² where it is small.", "The remaining notes are on the crystal's structure and ground state.", "The magnetic order is undecided, since the lowest states are too close to rank with confidence."]}, "run_times": {"this_property": ["Our DFT code, r²SCAN single point with electric field gradients, 2 runs (16 atoms, spin-polarised): 78 s (484 k-points) and 2.3 min (972 k-points) on 16 vCPUs (Intel Xeon).", "Our DFT code, r²SCAN single point (16 atoms, 1,352 k-points, spin-polarised): 2.5 min on 16 vCPUs (Intel Xeon).", "Together these used 97 vCPU-minutes."]}}